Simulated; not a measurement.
{"material": "amorphous P₀.₅Ti₀.₅O₁.₉₃N₀.₂₁ on GaN", "family": "amorphous insulators on GaN and silicon carbide", "design": {"channel": "GaN", "host": "Ti", "guest": "P", "share": 0.5, "nitrogen": 0.1}, "what": "one periodic stack of amorphous P₀.₅Ti₀.₅O₁.₉₃N₀.₂₁ and GaN(0001), with two interfaces", "formula": "Ga120Ti18H18N128O78P18", "method": "Quenched from the melt with the learned potential PET-MAD, and partly relaxed in r²SCAN with the channel's inner planes held. The barriers use this stack's line-up, HSE06 edges for the channel, and dielectric-dependent PBE0 edges for the vibrating glass. The channel is two mirrored halves, whose backs are capped with hydrogen and face each other across a gap.", "check_against_measurements": {"summary": "Barriers for holes were compared with 18 photoemission values from three groups, mostly of simple oxides on GaN. A change of insulator within one group's values was 0.63 eV off, against 1.03 eV for predicting no change, but among the metal oxides alone it was hardly better than predicting no change. Barriers for electrons failed the same check (1.6 eV off, no better than no change), and oxynitrides, the interface's own dipole and the other properties are unchecked.", "properties": {"barrier for holes": {"bar": "missed, with an error in a change of 0.63 eV, where 0.5 was allowed and predicting no change gives 1.03", "least_change_taken_as_resolved": "0.65 eV"}}, "failed": {"barrier for electrons": "an error in a change of 1.63 eV, against a bar of 0.50 and 1.60 for predicting no change"}}, "known_limit": "Against 12 measured cases on GaN and SiC, ten of this method's conduction edges were within about 0.8 eV, as often high as low. MgO's was about 3 eV too low, and that of an oxide of Al and Ti 1.5 eV too high. So a change in the barrier for electrons between insulators was no better than predicting none.", "caveats": ["By our own rule, a cell is partly crystallised if its cations' strongest Bragg peak is over half a perfect crystal's. Glassy ones have 0.15 to 0.4 of it, and some lie between.", "The hybrid's gaps of these glasses can miss those of real films by about 2 eV either way. Silica's is 9.9 eV against a measured 8.9 (Afanas'ev and Stesmans, 2000), and MgO's barriers on GaN are 2.3 eV for holes and 0.1 for electrons, against a measured 1.2 and 2.8 (Supardan and colleagues, 2019)."], "against_photoemission": "This very pair wasn't compared. In the check's TiO₂ on GaN, the insulator's conduction edge over the channel's valence edge is 0.53 eV above one group's measured value, and the barrier for holes is 0.34 eV above one group's measured value. Nitrogen moves the valence edge, and this design may miss by another amount.", "quench_ps": 13.8, "partly_crystallised": false, "strongest_bragg_peak_of_the_cations": 0.251, "barriers_ev": {"electrons": 0.933, "holes": 1.455}, "r2scan_gap_at_one_k_point_ev": 1.882, "largest_force_left_ev_angstrom": 0.145, "structure_from_learned_potential": {"lattice_angstrom": [[9.567, 5.524, 0.0], [-9.567, 5.524, 0.0], [0.0, 0.0, 47.342]], "sites_fractional": [["Ga", 0.0105, 0.5109, 0.5965], ["Ga", 0.1686, 0.8362, 0.591], ["Ga", 0.9982, 0.0025, 0.5904], ["Ga", 0.1628, 0.331, 0.5919], ["Ga", 0.3362, 0.6656, 0.595], ["Ga", 0.329, 0.1649, 0.5913], ["Ga", 0.495, 0.4962, 0.5911], ["Ga", 0.6684, 0.8334, 0.5922], ["Ga", 0.4957, 0.9998, 0.5897], ["Ga", 0.6651, 0.3324, 0.5904], ["Ga", 0.8249, 0.6579, 0.5926], ["Ga", 0.8258, 0.1691, 0.5927], ["N", 0.1733, 0.6714, 0.5795], ["N", 0.3294, 0.0012, 0.5775], ["N", 0.1635, 0.1656, 0.5775], ["N", 0.3309, 0.4985, 0.5793], ["N", 0.5027, 0.8345, 0.5791], ["N", 0.4963, 0.3302, 0.5782], ["N", 0.6624, 0.6642, 0.5786], ["N", 0.8323, 0.0046, 0.579], ["N", 0.662, 0.1674, 0.5772], ["N", 0.8365, 0.499, 0.5795], ["N", 0.9935, 0.8294, 0.5806], ["N", 0.9953, 0.3348, 0.5803], ["Ga", 0.1675, 0.6661, 0.5384], ["Ga", 0.3328, 0.0004, 0.5369], ["Ga", 0.1666, 0.1672, 0.537], ["Ga", 0.333, 0.5003, 0.538], ["Ga", 0.5, 0.8327, 0.5379], ["Ga", 0.4994, 0.3327, 0.5373], ["Ga", 0.6662, 0.6664, 0.5376], ["Ga", 0.8329, 0.0011, 0.5377], ["Ga", 0.6665, 0.167, 0.5369], ["Ga", 0.835, 0.5, 0.5382], ["Ga", 0.9988, 0.8323, 0.538], ["Ga", 0.9989, 0.334, 0.5387], ["N", 0.0, 0.5, 0.5243], ["N", 0.1667, 0.8333, 0.5243], ["N", 0.0, 0.0, 0.5243], ["N", 0.1667, 0.3333, 0.5243], ["N", 0.3333, 0.6667, 0.5243], ["N", 0.3333, 0.1667, 0.5243], ["N", 0.5, 0.5, 0.5243], ["N", 0.6667, 0.8333, 0.5243], ["N", 0.5, 0.0, 0.5243], ["N", 0.6667, 0.3333, 0.5243], ["N", 0.8333, 0.6667, 0.5243], ["N", 0.8333, 0.1667, 0.5243], ["Ga", 0.0, 0.5, 0.4829], ["Ga", 0.1667, 0.8333, 0.4829], ["Ga", 0.0, 0.0, 0.4829], ["Ga", 0.1667, 0.3333, 0.4829], ["Ga", 0.3333, 0.6667, 0.4829], ["Ga", 0.3333, 0.1667, 0.4829], ["Ga", 0.5, 0.5, 0.4829], ["Ga", 0.6667, 0.8333, 0.4829], ["Ga", 0.5, 0.0, 0.4829], ["Ga", 0.6667, 0.3333, 0.4829], ["Ga", 0.8333, 0.6667, 0.4829], ["Ga", 0.8333, 0.1667, 0.4829], ["N", 0.1667, 0.6667, 0.4694], ["N", 0.3333, 1.0, 0.4694], ["N", 0.1667, 0.1667, 0.4694], ["N", 0.3333, 0.5, 0.4694], ["N", 0.5, 0.8333, 0.4694], ["N", 0.5, 0.3333, 0.4694], ["N", 0.6667, 0.6667, 0.4694], ["N", 0.8333, 1.0, 0.4694], ["N", 0.6667, 0.1667, 0.4694], ["N", 0.8333, 0.5, 0.4694], ["N", 0.0, 0.8333, 0.4694], ["N", 1.0, 0.3333, 0.4694], ["Ga", 0.1667, 0.6667, 0.4281], ["Ga", 0.3333, 1.0, 0.4281], ["Ga", 0.1667, 0.1667, 0.4281], ["Ga", 0.3333, 0.5, 0.4281], ["Ga", 0.5, 0.8333, 0.4281], ["Ga", 0.5, 0.3333, 0.4281], ["Ga", 0.6667, 0.6667, 0.4281], ["Ga", 0.8333, 1.0, 0.4281], ["Ga", 0.6667, 0.1667, 0.4281], ["Ga", 0.8333, 0.5, 0.4281], ["Ga", 0.0, 0.8333, 0.4281], ["Ga", 1.0, 0.3333, 0.4281], ["N", 0.0, 0.5, 0.4146], ["N", 0.1667, 0.8333, 0.4146], ["N", 0.0, 0.0, 0.4146], ["N", 0.1667, 0.3333, 0.4146], ["N", 0.3333, 0.6667, 0.4146], ["N", 0.3333, 0.1667, 0.4146], ["N", 0.5, 0.5, 0.4146], ["N", 0.6667, 0.8333, 0.4146], ["N", 0.5, 0.0, 0.4146], ["N", 0.6667, 0.3333, 0.4146], ["N", 0.8333, 0.6667, 0.4146], ["N", 0.8333, 0.1667, 0.4146], ["Ga", 0.0, 0.5, 0.3732], ["Ga", 0.1667, 0.8333, 0.3732], ["Ga", 0.0, 0.0, 0.3732], ["Ga", 0.1667, 0.3333, 0.3732], ["Ga", 0.3333, 0.6667, 0.3732], ["Ga", 0.3333, 0.1667, 0.3732], ["Ga", 0.5, 0.5, 0.3732], ["Ga", 0.6667, 0.8333, 0.3732], ["Ga", 0.5, 0.0, 0.3732], ["Ga", 0.6667, 0.3333, 0.3732], ["Ga", 0.8333, 0.6667, 0.3732], ["Ga", 0.8333, 0.1667, 0.3732], ["N", 0.1667, 0.6667, 0.3597], ["N", 0.3333, 1.0, 0.3597], ["N", 0.1667, 0.1667, 0.3597], ["N", 0.3333, 0.5, 0.3597], ["N", 0.5, 0.8333, 0.3597], ["N", 0.5, 0.3333, 0.3597], ["N", 0.6667, 0.6667, 0.3597], ["N", 0.8333, 1.0, 0.3597], ["N", 0.6667, 0.1667, 0.3597], ["N", 0.8333, 0.5, 0.3597], ["N", 0.0, 0.8333, 0.3597], ["N", 1.0, 0.3333, 0.3597], ["H", 0.3333, 1.0, 0.3382], ["H", 0.1667, 0.1667, 0.3382], ["H", 0.3333, 0.5, 0.3382], ["H", 0.5, 0.8333, 0.3382], ["H", 0.6667, 0.6667, 0.3382], ["H", 0.6667, 0.1667, 0.3382], ["H", 0.8333, 0.5, 0.3382], ["H", 0.0, 0.8333, 0.3382], ["H", 1.0, 0.3333, 0.3382], ["Ga", 0.0008, 0.5146, 0.9989], ["Ga", 0.1511, 0.8271, 0.9977], ["Ga", 0.9972, 0.013, 0.9964], ["Ga", 0.1632, 0.3361, 0.0067], ["Ga", 0.3335, 0.6717, 0.0005], ["Ga", 0.3315, 0.1718, 0.0021], ["Ga", 0.5, 0.5038, 0.9987], ["Ga", 0.6625, 0.8357, 0.0013], ["Ga", 0.4948, 0.0022, 0.9977], ["Ga", 0.6684, 0.3403, 0.0031], ["Ga", 0.8306, 0.6755, 0.0028], ["Ga", 0.846, 0.1712, 0.9966], ["N", 0.1698, 0.6695, 0.0143], ["N", 0.3252, 0.9987, 0.0119], ["N", 0.1636, 0.1701, 0.0147], ["N", 0.3333, 0.5024, 0.0134], ["N", 0.497, 0.8398, 0.0138], ["N", 0.4992, 0.3383, 0.014], ["N", 0.6603, 0.6676, 0.0144], ["N", 0.8277, 0.9989, 0.0141], ["N", 0.6703, 0.1683, 0.0106], ["N", 0.8352, 0.5095, 0.015], ["N", 0.9968, 0.8441, 0.0138], ["N", 0.9998, 0.3408, 0.0142], ["Ga", 0.1668, 0.6668, 0.0548], ["Ga", 0.3317, 0.9982, 0.0538], ["Ga", 0.165, 0.1648, 0.0556], ["Ga", 0.3349, 0.5016, 0.0552], ["Ga", 0.4999, 0.8347, 0.0547], ["Ga", 0.4999, 0.3347, 0.0552], ["Ga", 0.666, 0.6668, 0.0551], ["Ga", 0.8335, 0.9997, 0.0545], ["Ga", 0.6677, 0.1654, 0.0535], ["Ga", 0.8349, 0.502, 0.0555], ["Ga", 0.0007, 0.8359, 0.0543], ["Ga", 0.9979, 0.3339, 0.0552], ["N", 0.0, 0.5, 0.0684], ["N", 0.1667, 0.8333, 0.0684], ["N", 0.0, 0.0, 0.0684], ["N", 0.1667, 0.3333, 0.0684], ["N", 0.3333, 0.6667, 0.0684], ["N", 0.3333, 0.1667, 0.0684], ["N", 0.5, 0.5, 0.0684], ["N", 0.6667, 0.8333, 0.0684], ["N", 0.5, 0.0, 0.0684], ["N", 0.6667, 0.3333, 0.0684], ["N", 0.8333, 0.6667, 0.0684], ["N", 0.8333, 0.1667, 0.0684], ["Ga", 0.0, 0.5, 0.1097], ["Ga", 0.1667, 0.8333, 0.1097], ["Ga", 0.0, 0.0, 0.1097], ["Ga", 0.1667, 0.3333, 0.1097], ["Ga", 0.3333, 0.6667, 0.1097], ["Ga", 0.3333, 0.1667, 0.1097], ["Ga", 0.5, 0.5, 0.1097], ["Ga", 0.6667, 0.8333, 0.1097], ["Ga", 0.5, 0.0, 0.1097], ["Ga", 0.6667, 0.3333, 0.1097], ["Ga", 0.8333, 0.6667, 0.1097], ["Ga", 0.8333, 0.1667, 0.1097], ["N", 0.1667, 0.6667, 0.1232], ["N", 0.3333, 1.0, 0.1232], ["N", 0.1667, 0.1667, 0.1232], ["N", 0.3333, 0.5, 0.1232], ["N", 0.5, 0.8333, 0.1232], ["N", 0.5, 0.3333, 0.1232], ["N", 0.6667, 0.6667, 0.1232], ["N", 0.8333, 1.0, 0.1232], ["N", 0.6667, 0.1667, 0.1232], ["N", 0.8333, 0.5, 0.1232], ["N", 0.0, 0.8333, 0.1232], ["N", 1.0, 0.3333, 0.1232], ["Ga", 0.1667, 0.6667, 0.1646], ["Ga", 0.3333, 1.0, 0.1646], ["Ga", 0.1667, 0.1667, 0.1646], ["Ga", 0.3333, 0.5, 0.1646], ["Ga", 0.5, 0.8333, 0.1646], ["Ga", 0.5, 0.3333, 0.1646], ["Ga", 0.6667, 0.6667, 0.1646], ["Ga", 0.8333, 1.0, 0.1646], ["Ga", 0.6667, 0.1667, 0.1646], ["Ga", 0.8333, 0.5, 0.1646], ["Ga", 0.0, 0.8333, 0.1646], ["Ga", 1.0, 0.3333, 0.1646], ["N", 0.0, 0.5, 0.1781], ["N", 0.1667, 0.8333, 0.1781], ["N", 0.0, 0.0, 0.1781], ["N", 0.1667, 0.3333, 0.1781], ["N", 0.3333, 0.6667, 0.1781], ["N", 0.3333, 0.1667, 0.1781], ["N", 0.5, 0.5, 0.1781], ["N", 0.6667, 0.8333, 0.1781], ["N", 0.5, 0.0, 0.1781], ["N", 0.6667, 0.3333, 0.1781], ["N", 0.8333, 0.6667, 0.1781], ["N", 0.8333, 0.1667, 0.1781], ["Ga", 0.0, 0.5, 0.2194], ["Ga", 0.1667, 0.8333, 0.2194], ["Ga", 0.0, 0.0, 0.2194], ["Ga", 0.1667, 0.3333, 0.2194], ["Ga", 0.3333, 0.6667, 0.2194], ["Ga", 0.3333, 0.1667, 0.2194], ["Ga", 0.5, 0.5, 0.2194], ["Ga", 0.6667, 0.8333, 0.2194], ["Ga", 0.5, 0.0, 0.2194], ["Ga", 0.6667, 0.3333, 0.2194], ["Ga", 0.8333, 0.6667, 0.2194], ["Ga", 0.8333, 0.1667, 0.2194], ["N", 0.1667, 0.6667, 0.233], ["N", 0.3333, 1.0, 0.233], ["N", 0.1667, 0.1667, 0.233], ["N", 0.3333, 0.5, 0.233], ["N", 0.5, 0.8333, 0.233], ["N", 0.5, 0.3333, 0.233], ["N", 0.6667, 0.6667, 0.233], ["N", 0.8333, 1.0, 0.233], ["N", 0.6667, 0.1667, 0.233], ["N", 0.8333, 0.5, 0.233], ["N", 0.0, 0.8333, 0.233], ["N", 1.0, 0.3333, 0.233], ["H", 0.3333, 1.0, 0.2545], ["H", 0.1667, 0.1667, 0.2545], ["H", 0.3333, 0.5, 0.2545], ["H", 0.5, 0.8333, 0.2545], ["H", 0.6667, 0.6667, 0.2545], ["H", 0.6667, 0.1667, 0.2545], ["H", 0.8333, 0.5, 0.2545], ["H", 0.0, 0.8333, 0.2545], ["H", 1.0, 0.3333, 0.2545], ["P", 0.2163, 0.1209, 0.9461], ["Ti", 0.4865, 0.5972, 0.7868], ["O", 0.5844, 0.9201, 0.6671], ["O", 0.7665, 0.134, 0.766], ["P", 0.9438, 0.6883, 0.9481], ["Ti", 0.547, 0.7273, 0.7238], ["O", 0.0866, 0.5686, 0.8838], ["O", 0.288, 0.1506, 0.6299], ["O", 0.2935, 0.8208, 0.9102], ["Ti", 0.4268, 0.6886, 0.6672], ["O", 0.273, 0.0665, 0.9232], ["Ti", 0.4007, 0.9967, 0.9243], ["O", 0.8597, 0.9644, 0.7546], ["O", 0.9225, 0.9761, 0.9227], ["N", 0.0772, 0.3749, 0.7799], ["O", 0.375, 0.7171, 0.7072], ["O", 0.2044, 0.6398, 0.7576], ["O", 0.3338, 0.2308, 0.9643], ["Ti", 0.6123, 0.8298, 0.8887], ["O", 0.9211, 0.5857, 0.8521], ["P", 0.9909, 0.8102, 0.7892], ["O", 0.4778, 0.5698, 0.8284], ["O", 0.5005, 0.5481, 0.9603], ["O", 0.7422, 0.2709, 0.9303], ["O", 0.2918, 0.5796, 0.859], ["O", 0.6325, 0.4699, 0.6737], ["O", 0.703, 0.1271, 0.8578], ["O", 0.9861, 0.6001, 0.6312], ["O", 0.7507, 0.8467, 0.6281], ["P", 0.7989, 0.3963, 0.9486], ["O", 0.5034, 0.4692, 0.6302], ["O", 0.6827, 0.9881, 0.9066], ["O", 0.7645, 0.1363, 0.6866], ["O", 0.0566, 0.715, 0.7882], ["O", 0.8199, 0.9414, 0.6823], ["P", 0.9052, 0.8551, 0.9037], ["O", 0.3621, 0.6716, 0.9618], ["N", 0.0682, 0.7049, 0.966], ["O", 0.8684, 0.5389, 0.9318], ["N", 0.3055, 0.5971, 0.8026], ["Ti", 0.7235, 0.1711, 0.8966], ["O", 0.9619, 0.2316, 0.7241], ["O", 0.1859, 0.8464, 0.6301], ["P", 0.7689, 0.8048, 0.7568], ["O", 0.9307, 0.2045, 0.9127], ["O", 0.0579, 0.5017, 0.7133], ["Ti", 0.6191, 0.1089, 0.6509], ["O", 0.3149, 0.2006, 0.7832], ["O", 0.5569, 0.6716, 0.6867], ["O", 0.5455, 0.1795, 0.6786], ["O", 0.8705, 0.1294, 0.8234], ["Ti", 0.9479, 0.1632, 0.7577], ["P", 0.6381, 0.478, 0.6414], ["P", 0.1583, 0.1119, 0.776], ["O", 0.1113, 0.001, 0.9648], ["O", 0.1536, 0.5068, 0.624], ["P", 0.218, 0.5241, 0.7737], ["O", 0.1595, 0.1449, 0.676], ["N", 0.6062, 0.7585, 0.7662], ["O", 0.5509, 0.4787, 0.7808], ["O", 0.4824, 0.023, 0.6274], ["Ti", 0.0247, 0.7787, 0.8524], ["O", 0.0231, 0.0222, 0.6317], ["O", 0.1818, 0.8201, 0.7283], ["P", 0.9622, 0.4771, 0.8647], ["O", 0.9778, 0.8393, 0.8211], ["O", 0.1991, 0.8159, 0.8535], ["Ti", 0.5959, 0.064, 0.7811], ["O", 0.4284, 0.7016, 0.6301], ["O", 0.912, 0.3956, 0.9673], ["O", 0.0111, 0.3548, 0.6646], ["O", 0.4103, 0.9402, 0.7692], ["O", 0.1411, 0.1933, 0.9306], ["O", 0.9981, 0.8996, 0.8775], ["Ti", 0.0434, 0.2934, 0.8164], ["P", 0.9734, 0.1349, 0.9342], ["O", 0.6784, 0.3909, 0.9654], ["Ti", 0.8731, 0.8666, 0.6529], ["P", 0.3235, 0.5302, 0.8321], ["Ti", 0.4965, 0.3032, 0.77], ["O", 0.7826, 0.3681, 0.7075], ["O", 0.4609, 0.0025, 0.9593], ["P", 0.1494, 0.4141, 0.6485], ["O", 0.9762, 0.7824, 0.9205], ["N", 0.9431, 0.1296, 0.9667], ["P", 0.7283, 0.035, 0.8376], ["O", 0.1579, 0.7063, 0.6728], ["O", 0.7624, 0.6195, 0.6318], ["O", 0.8272, 0.6999, 0.9633], ["O", 0.1252, 0.1597, 0.7485], ["O", 0.6278, 0.8127, 0.9626], ["N", 0.1627, 0.2924, 0.632], ["O", 0.656, 0.3552, 0.6301], ["Ti", 0.1911, 0.6775, 0.7108], ["O", 0.2241, 0.3677, 0.8309], ["O", 0.8388, 0.3668, 0.8808], ["Ti", 0.9244, 0.334, 0.6998], ["Ti", 0.6092, 0.3292, 0.6994], ["O", 0.0667, 0.1336, 0.798], ["P", 0.7068, 0.9803, 0.6889], ["Ti", 0.2756, 0.7343, 0.8769], ["O", 0.6139, 0.9864, 0.8144], ["Ti", 0.2226, 0.8325, 0.7649], ["O", 0.5014, 0.6944, 0.9182], ["O", 0.5872, 0.2213, 0.7861], ["O", 0.7239, 0.9111, 0.8526], ["O", 0.7731, 0.1682, 0.6297], ["O", 0.2706, 0.5019, 0.6689], ["O", 0.6416, 0.9215, 0.7179], ["P", 0.4987, 0.681, 0.9504], ["O", 0.9846, 0.7847, 0.6627], ["O", 0.4649, 0.8247, 0.8715], ["N", 0.1266, 0.9508, 0.776], ["O", 0.5126, 0.3056, 0.7325], ["P", 0.0762, 0.7307, 0.6488], ["O", 0.7302, 0.7379, 0.7267], ["O", 0.0008, 0.4115, 0.8396], ["N", 0.8427, 0.7433, 0.7755], ["P", 0.169, 0.1569, 0.6452], ["O", 0.7538, 0.7629, 0.897], ["O", 0.5362, 0.1098, 0.9004], ["O", 0.3391, 0.5163, 0.757]]}, "structure_after_r2scan": {"lattice_angstrom": [[9.567, 5.524, 0.0], [-9.567, 5.524, 0.0], [0.0, 0.0, 47.342]], "sites_fractional": [["Ga", 0.0116, 0.5086, 0.5966], ["Ga", 0.1704, 0.8337, 0.5916], ["Ga", 0.9983, 0.0006, 0.5906], ["Ga", 0.1624, 0.3284, 0.592], ["Ga", 0.3379, 0.6632, 0.5956], ["Ga", 0.3288, 0.1633, 0.5915], ["Ga", 0.4967, 0.4957, 0.5921], ["Ga", 0.6681, 0.8312, 0.5925], ["Ga", 0.4971, 0.9977, 0.5904], ["Ga", 0.6665, 0.3332, 0.5902], ["Ga", 0.8278, 0.658, 0.5924], ["Ga", 0.8264, 0.1662, 0.5929], ["N", 0.1746, 0.6689, 0.5797], ["N", 0.331, 0.9999, 0.578], ["N", 0.1637, 0.1635, 0.5774], ["N", 0.3321, 0.496, 0.5796], ["N", 0.5028, 0.8323, 0.5792], ["N", 0.4962, 0.3295, 0.5786], ["N", 0.664, 0.6625, 0.5788], ["N", 0.8328, 0.0023, 0.5789], ["N", 0.6628, 0.1666, 0.5778], ["N", 0.8382, 0.4994, 0.5792], ["N", 0.996, 0.8287, 0.5806], ["N", 0.995, 0.3327, 0.5802], ["Ga", 0.1679, 0.6659, 0.5386], ["Ga", 0.3331, 0.0003, 0.5373], ["Ga", 0.1666, 0.1669, 0.537], ["Ga", 0.3333, 0.5001, 0.5382], ["Ga", 0.5, 0.8324, 0.5381], ["Ga", 0.4992, 0.3328, 0.5375], ["Ga", 0.6661, 0.6662, 0.5377], ["Ga", 0.833, 0.0009, 0.5378], ["Ga", 0.6665, 0.1667, 0.5372], ["Ga", 0.8353, 0.5003, 0.5381], ["Ga", 0.9993, 0.8323, 0.5381], ["Ga", 0.9987, 0.3337, 0.5387], ["N", 0.0, 0.5, 0.5243], ["N", 0.1667, 0.8333, 0.5243], ["N", 0.0, 0.0, 0.5243], ["N", 0.1667, 0.3333, 0.5243], ["N", 0.3333, 0.6667, 0.5243], ["N", 0.3333, 0.1667, 0.5243], ["N", 0.5, 0.5, 0.5243], ["N", 0.6667, 0.8333, 0.5243], ["N", 0.5, 0.0, 0.5243], ["N", 0.6667, 0.3333, 0.5243], ["N", 0.8333, 0.6667, 0.5243], ["N", 0.8333, 0.1667, 0.5243], ["Ga", 0.0, 0.5, 0.4829], ["Ga", 0.1667, 0.8333, 0.4829], ["Ga", 0.0, 0.0, 0.4829], ["Ga", 0.1667, 0.3333, 0.4829], ["Ga", 0.3333, 0.6667, 0.4829], ["Ga", 0.3333, 0.1667, 0.4829], ["Ga", 0.5, 0.5, 0.4829], ["Ga", 0.6667, 0.8333, 0.4829], ["Ga", 0.5, 0.0, 0.4829], ["Ga", 0.6667, 0.3333, 0.4829], ["Ga", 0.8333, 0.6667, 0.4829], ["Ga", 0.8333, 0.1667, 0.4829], ["N", 0.1667, 0.6667, 0.4694], ["N", 0.3333, 1.0, 0.4694], ["N", 0.1667, 0.1667, 0.4694], ["N", 0.3333, 0.5, 0.4694], ["N", 0.5, 0.8333, 0.4694], ["N", 0.5, 0.3333, 0.4694], ["N", 0.6667, 0.6667, 0.4694], ["N", 0.8333, 1.0, 0.4694], ["N", 0.6667, 0.1667, 0.4694], ["N", 0.8333, 0.5, 0.4694], ["N", 0.0, 0.8333, 0.4694], ["N", 1.0, 0.3333, 0.4694], ["Ga", 0.1667, 0.6667, 0.4281], ["Ga", 0.3333, 1.0, 0.4281], ["Ga", 0.1667, 0.1667, 0.4281], ["Ga", 0.3333, 0.5, 0.4281], ["Ga", 0.5, 0.8333, 0.4281], ["Ga", 0.5, 0.3333, 0.4281], ["Ga", 0.6667, 0.6667, 0.4281], ["Ga", 0.8333, 1.0, 0.4281], ["Ga", 0.6667, 0.1667, 0.4281], ["Ga", 0.8333, 0.5, 0.4281], ["Ga", 0.0, 0.8333, 0.4281], ["Ga", 1.0, 0.3333, 0.4281], ["N", 0.0, 0.5, 0.4146], ["N", 0.1667, 0.8333, 0.4146], ["N", 0.0, 0.0, 0.4146], ["N", 0.1667, 0.3333, 0.4146], ["N", 0.3333, 0.6667, 0.4146], ["N", 0.3333, 0.1667, 0.4146], ["N", 0.5, 0.5, 0.4146], ["N", 0.6667, 0.8333, 0.4146], ["N", 0.5, 0.0, 0.4146], ["N", 0.6667, 0.3333, 0.4146], ["N", 0.8333, 0.6667, 0.4146], ["N", 0.8333, 0.1667, 0.4146], ["Ga", 0.0, 0.5, 0.3732], ["Ga", 0.1667, 0.8333, 0.3732], ["Ga", 0.0, 0.0, 0.3732], ["Ga", 0.1667, 0.3333, 0.3732], ["Ga", 0.3333, 0.6667, 0.3732], ["Ga", 0.3333, 0.1667, 0.3732], ["Ga", 0.5, 0.5, 0.3732], ["Ga", 0.6667, 0.8333, 0.3732], ["Ga", 0.5, 0.0, 0.3732], ["Ga", 0.6667, 0.3333, 0.3732], ["Ga", 0.8333, 0.6667, 0.3732], ["Ga", 0.8333, 0.1667, 0.3732], ["N", 0.1667, 0.6667, 0.3597], ["N", 0.3333, 1.0, 0.3597], ["N", 0.1667, 0.1667, 0.3597], ["N", 0.3333, 0.5, 0.3597], ["N", 0.5, 0.8333, 0.3597], ["N", 0.5, 0.3333, 0.3597], ["N", 0.6667, 0.6667, 0.3597], ["N", 0.8333, 1.0, 0.3597], ["N", 0.6667, 0.1667, 0.3597], ["N", 0.8333, 0.5, 0.3597], ["N", 0.0, 0.8333, 0.3597], ["N", 1.0, 0.3333, 0.3597], ["H", 0.3333, 1.0, 0.3382], ["H", 0.1667, 0.1667, 0.3382], ["H", 0.3333, 0.5, 0.3382], ["H", 0.5, 0.8333, 0.3382], ["H", 0.6667, 0.6667, 0.3382], ["H", 0.6667, 0.1667, 0.3382], ["H", 0.8333, 0.5, 0.3382], ["H", 0.0, 0.8333, 0.3382], ["H", 1.0, 0.3333, 0.3382], ["Ga", 0.0032, 0.5157, 0.9976], ["Ga", 0.1522, 0.8232, 0.9977], ["Ga", 0.0008, 0.0116, 0.9963], ["Ga", 0.1672, 0.3359, 0.0065], ["Ga", 0.3363, 0.6705, 0.0005], ["Ga", 0.3348, 0.1698, 0.002], ["Ga", 0.5024, 0.5024, 0.9994], ["Ga", 0.6656, 0.8356, 0.0013], ["Ga", 0.4981, 0.0009, 0.9978], ["Ga", 0.6698, 0.3375, 0.0029], ["Ga", 0.8312, 0.6729, 0.0028], ["Ga", 0.8517, 0.1712, 0.9962], ["N", 0.1733, 0.6685, 0.0146], ["N", 0.328, 0.9967, 0.0117], ["N", 0.1673, 0.169, 0.0142], ["N", 0.3365, 0.5021, 0.0137], ["N", 0.4999, 0.8386, 0.0137], ["N", 0.5015, 0.337, 0.0141], ["N", 0.663, 0.6674, 0.0145], ["N", 0.8308, 0.9987, 0.0141], ["N", 0.6727, 0.1667, 0.0107], ["N", 0.8359, 0.5071, 0.0146], ["N", 0.9981, 0.8418, 0.0134], ["N", 0.0038, 0.3406, 0.0138], ["Ga", 0.1672, 0.6666, 0.0549], ["Ga", 0.3321, 0.9977, 0.0538], ["Ga", 0.1654, 0.1648, 0.0555], ["Ga", 0.3349, 0.5016, 0.0554], ["Ga", 0.5001, 0.8346, 0.0546], ["Ga", 0.5003, 0.3345, 0.0552], ["Ga", 0.6665, 0.6671, 0.0552], ["Ga", 0.8334, 0.9998, 0.0545], ["Ga", 0.668, 0.1649, 0.0534], ["Ga", 0.835, 0.5016, 0.0552], ["Ga", 0.0006, 0.8356, 0.0542], ["Ga", 0.9983, 0.3341, 0.0549], ["N", 0.0, 0.5, 0.0684], ["N", 0.1667, 0.8333, 0.0684], ["N", 0.0, 0.0, 0.0684], ["N", 0.1667, 0.3333, 0.0684], ["N", 0.3333, 0.6667, 0.0684], ["N", 0.3333, 0.1667, 0.0684], ["N", 0.5, 0.5, 0.0684], ["N", 0.6667, 0.8333, 0.0684], ["N", 0.5, 0.0, 0.0684], ["N", 0.6667, 0.3333, 0.0684], ["N", 0.8333, 0.6667, 0.0684], ["N", 0.8333, 0.1667, 0.0684], ["Ga", 0.0, 0.5, 0.1097], ["Ga", 0.1667, 0.8333, 0.1097], ["Ga", 0.0, 0.0, 0.1097], ["Ga", 0.1667, 0.3333, 0.1097], ["Ga", 0.3333, 0.6667, 0.1097], ["Ga", 0.3333, 0.1667, 0.1097], ["Ga", 0.5, 0.5, 0.1097], ["Ga", 0.6667, 0.8333, 0.1097], ["Ga", 0.5, 0.0, 0.1097], ["Ga", 0.6667, 0.3333, 0.1097], ["Ga", 0.8333, 0.6667, 0.1097], ["Ga", 0.8333, 0.1667, 0.1097], ["N", 0.1667, 0.6667, 0.1232], ["N", 0.3333, 1.0, 0.1232], ["N", 0.1667, 0.1667, 0.1232], ["N", 0.3333, 0.5, 0.1232], ["N", 0.5, 0.8333, 0.1232], ["N", 0.5, 0.3333, 0.1232], ["N", 0.6667, 0.6667, 0.1232], ["N", 0.8333, 1.0, 0.1232], ["N", 0.6667, 0.1667, 0.1232], ["N", 0.8333, 0.5, 0.1232], ["N", 0.0, 0.8333, 0.1232], ["N", 1.0, 0.3333, 0.1232], ["Ga", 0.1667, 0.6667, 0.1646], ["Ga", 0.3333, 1.0, 0.1646], ["Ga", 0.1667, 0.1667, 0.1646], ["Ga", 0.3333, 0.5, 0.1646], ["Ga", 0.5, 0.8333, 0.1646], ["Ga", 0.5, 0.3333, 0.1646], ["Ga", 0.6667, 0.6667, 0.1646], ["Ga", 0.8333, 1.0, 0.1646], ["Ga", 0.6667, 0.1667, 0.1646], ["Ga", 0.8333, 0.5, 0.1646], ["Ga", 0.0, 0.8333, 0.1646], ["Ga", 1.0, 0.3333, 0.1646], ["N", 0.0, 0.5, 0.1781], ["N", 0.1667, 0.8333, 0.1781], ["N", 0.0, 0.0, 0.1781], ["N", 0.1667, 0.3333, 0.1781], ["N", 0.3333, 0.6667, 0.1781], ["N", 0.3333, 0.1667, 0.1781], ["N", 0.5, 0.5, 0.1781], ["N", 0.6667, 0.8333, 0.1781], ["N", 0.5, 0.0, 0.1781], ["N", 0.6667, 0.3333, 0.1781], ["N", 0.8333, 0.6667, 0.1781], ["N", 0.8333, 0.1667, 0.1781], ["Ga", 0.0, 0.5, 0.2194], ["Ga", 0.1667, 0.8333, 0.2194], ["Ga", 0.0, 0.0, 0.2194], ["Ga", 0.1667, 0.3333, 0.2194], ["Ga", 0.3333, 0.6667, 0.2194], ["Ga", 0.3333, 0.1667, 0.2194], ["Ga", 0.5, 0.5, 0.2194], ["Ga", 0.6667, 0.8333, 0.2194], ["Ga", 0.5, 0.0, 0.2194], ["Ga", 0.6667, 0.3333, 0.2194], ["Ga", 0.8333, 0.6667, 0.2194], ["Ga", 0.8333, 0.1667, 0.2194], ["N", 0.1667, 0.6667, 0.233], ["N", 0.3333, 1.0, 0.233], ["N", 0.1667, 0.1667, 0.233], ["N", 0.3333, 0.5, 0.233], ["N", 0.5, 0.8333, 0.233], ["N", 0.5, 0.3333, 0.233], ["N", 0.6667, 0.6667, 0.233], ["N", 0.8333, 1.0, 0.233], ["N", 0.6667, 0.1667, 0.233], ["N", 0.8333, 0.5, 0.233], ["N", 0.0, 0.8333, 0.233], ["N", 1.0, 0.3333, 0.233], ["H", 0.3333, 1.0, 0.2545], ["H", 0.1667, 0.1667, 0.2545], ["H", 0.3333, 0.5, 0.2545], ["H", 0.5, 0.8333, 0.2545], ["H", 0.6667, 0.6667, 0.2545], ["H", 0.6667, 0.1667, 0.2545], ["H", 0.8333, 0.5, 0.2545], ["H", 0.0, 0.8333, 0.2545], ["H", 1.0, 0.3333, 0.2545], ["P", 0.2273, 0.1074, 0.9458], ["Ti", 0.5233, 0.585, 0.7875], ["O", 0.5865, 0.8954, 0.6692], ["O", 0.8027, 0.1126, 0.7669], ["P", 0.9411, 0.6693, 0.9486], ["Ti", 0.5471, 0.6917, 0.7261], ["O", 0.1108, 0.5473, 0.8834], ["O", 0.2872, 0.1442, 0.6299], ["O", 0.3092, 0.8061, 0.9106], ["Ti", 0.4338, 0.6692, 0.6677], ["O", 0.2837, 0.0539, 0.9225], ["Ti", 0.4134, 0.9859, 0.9237], ["O", 0.8856, 0.9404, 0.7482], ["O", 0.9337, 0.9623, 0.9224], ["N", 0.1178, 0.3657, 0.7782], ["O", 0.3809, 0.697, 0.7064], ["O", 0.2341, 0.6291, 0.7571], ["O", 0.3446, 0.2196, 0.9635], ["Ti", 0.6264, 0.8145, 0.8889], ["O", 0.9449, 0.5708, 0.8525], ["P", 0.0203, 0.7953, 0.7884], ["O", 0.5054, 0.5502, 0.8287], ["O", 0.5031, 0.5414, 0.9608], ["O", 0.7437, 0.2588, 0.9284], ["O", 0.319, 0.5679, 0.8575], ["O", 0.6482, 0.4679, 0.6743], ["O", 0.7277, 0.1129, 0.8575], ["O", 0.9853, 0.5949, 0.6311], ["O", 0.7485, 0.8484, 0.6284], ["P", 0.7935, 0.3772, 0.9483], ["O", 0.5137, 0.4764, 0.6316], ["O", 0.6979, 0.9724, 0.9068], ["O", 0.7668, 0.1094, 0.6893], ["O", 0.0864, 0.7007, 0.7874], ["O", 0.8195, 0.913, 0.6833], ["P", 0.9162, 0.8392, 0.9041], ["O", 0.3672, 0.6676, 0.9617], ["N", 0.0621, 0.6837, 0.9676], ["O", 0.8676, 0.5222, 0.932], ["N", 0.3432, 0.5842, 0.8012], ["Ti", 0.7379, 0.1543, 0.8962], ["O", 0.9874, 0.2151, 0.7226], ["O", 0.1913, 0.8367, 0.6305], ["P", 0.7926, 0.7828, 0.7545], ["O", 0.94, 0.1907, 0.9127], ["O", 0.0662, 0.4855, 0.715], ["Ti", 0.6258, 0.0821, 0.6524], ["O", 0.3419, 0.1902, 0.7835], ["O", 0.5592, 0.6466, 0.688], ["O", 0.563, 0.1751, 0.6765], ["O", 0.9024, 0.1141, 0.8249], ["Ti", 0.976, 0.1346, 0.755], ["P", 0.6488, 0.4838, 0.6423], ["P", 0.1873, 0.0973, 0.7751], ["O", 0.1231, 0.9892, 0.9648], ["O", 0.1515, 0.4985, 0.6244], ["P", 0.2541, 0.5163, 0.7723], ["O", 0.1575, 0.1367, 0.6759], ["N", 0.6383, 0.7468, 0.7672], ["O", 0.5813, 0.4619, 0.7796], ["O", 0.4891, 0.0051, 0.6286], ["Ti", 0.0427, 0.7628, 0.8529], ["O", 0.0223, 0.0108, 0.6315], ["O", 0.206, 0.8093, 0.7285], ["P", 0.9856, 0.4602, 0.8641], ["O", 0.0011, 0.8195, 0.8203], ["O", 0.2161, 0.7984, 0.8546], ["Ti", 0.6281, 0.0475, 0.7803], ["O", 0.4299, 0.6906, 0.6305], ["O", 0.9021, 0.3748, 0.968], ["O", 0.0094, 0.3457, 0.665], ["O", 0.4424, 0.9235, 0.7684], ["O", 0.1498, 0.1789, 0.9305], ["O", 0.009, 0.8803, 0.8778], ["Ti", 0.0696, 0.2832, 0.8147], ["P", 0.9833, 0.1213, 0.9342], ["O", 0.6709, 0.3704, 0.9643], ["Ti", 0.8679, 0.8475, 0.6519], ["P", 0.3518, 0.5156, 0.8314], ["Ti", 0.5233, 0.285, 0.7694], ["O", 0.7922, 0.351, 0.7085], ["O", 0.4714, 0.9968, 0.9589], ["P", 0.1474, 0.4044, 0.6485], ["O", 0.9862, 0.7675, 0.9215], ["N", 0.9501, 0.1188, 0.9666], ["P", 0.7573, 0.0217, 0.838], ["O", 0.1559, 0.6901, 0.673], ["O", 0.7712, 0.6318, 0.6332], ["O", 0.8262, 0.6859, 0.9628], ["O", 0.1578, 0.1397, 0.7465], ["O", 0.6326, 0.8068, 0.9624], ["N", 0.1575, 0.2817, 0.6318], ["O", 0.6704, 0.3693, 0.6289], ["Ti", 0.2001, 0.6616, 0.7102], ["O", 0.2477, 0.3536, 0.8296], ["O", 0.8616, 0.3502, 0.8799], ["Ti", 0.9356, 0.3169, 0.7014], ["Ti", 0.6244, 0.3196, 0.6986], ["O", 0.0864, 0.1166, 0.795], ["P", 0.7081, 0.9529, 0.6913], ["Ti", 0.2961, 0.7188, 0.8778], ["O", 0.6462, 0.9752, 0.814], ["Ti", 0.2536, 0.8207, 0.7647], ["O", 0.5069, 0.6837, 0.9184], ["O", 0.6188, 0.205, 0.7842], ["O", 0.7456, 0.8956, 0.8534], ["O", 0.7771, 0.1558, 0.6305], ["O", 0.2696, 0.4875, 0.669], ["O", 0.6432, 0.8904, 0.72], ["P", 0.503, 0.6746, 0.9507], ["O", 0.9923, 0.7803, 0.6632], ["O", 0.4833, 0.8144, 0.8707], ["N", 0.1587, 0.9376, 0.7767], ["O", 0.524, 0.2808, 0.7318], ["P", 0.0793, 0.7226, 0.6492], ["O", 0.7328, 0.7006, 0.7263], ["O", 0.0248, 0.399, 0.8381], ["N", 0.8759, 0.7319, 0.7733], ["P", 0.1654, 0.1464, 0.6452], ["O", 0.7646, 0.7445, 0.898], ["O", 0.5481, 0.0887, 0.8987], ["O", 0.3845, 0.5251, 0.7542]]}, "definitions": "The barrier for holes is the channel's valence edge less the insulator's, and that for electrons is the insulator's conduction edge less the channel's. By our own rule, the glass's valence edge passes over one filled level for every 20 anions, which in oxides usually puts it 0.2 to 0.7 eV under the highest, and with nitrogen can put it further. Its conduction edge passes over up to as many empty levels that are spread over fewer than ten atoms.", "run_times": ["r²SCAN and HSE06 on the channel's crystal (4 atoms): 11 s on 16 vCPUs (Intel Xeon).", "melt, quench and vibrations of the glass with PET-MAD, 6 runs (107 atoms): 1,979 to 2,459 s each on 4 vCPUs (AMD EPYC).", "r²SCAN relaxation of the glass in the DFT code, 6 runs (107 atoms): 301 to 857 s each on 16 vCPUs (Intel Xeon).", "levels of the glass in the DFT code, once with HSE06 and twice with dielectric-dependent PBE0, 6 runs (107 atoms): 351 to 871 s each on 16 vCPUs (Intel Xeon).", "melt and quench of the insulator on the channel with PET-MAD, 10 runs (290 atoms): 789 to 1,749 s each on 16 vCPUs (AMD EPYC, Intel Xeon).", "r²SCAN relaxation of the stack in the DFT code, 10 runs (380 atoms): 482 to 1,601 s each on 16 vCPUs (Intel Xeon)."]}